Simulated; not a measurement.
{"formula": "HfTiAs", "space_group": "I4/mmm", "property": "Bader charges", "method": {"name": "r²SCAN, with Bader's analysis of the density", "program": "our DFT code", "known_error": "In our tests on over 100 crystals, our DFT code's and VASP's mean charges of an element differed by 0.01 e in the median, and by about 0.3 e at most, in perchlorates, where our DFT code's match a calculation with all the electrons."}, "notes": ["A Bader charge is not an oxidation state: in a salt it's usually smaller, and in an alloy it also counts how the atoms share the space.", "Our own script averages the atoms' charges, and gives any maximum of the density on a bond between two like atoms of a non-metal or metalloid to those atoms.", "Electrons between the atoms, as in an electride, count as an atom's unless the density has a maximum there.", "The values leave out spin–orbit coupling."], "caution": "The crystal's structure or ground state is in some doubt; see the notes after the results.", "structure": {"cell": {"a": 3.746, "c": 14.742}, "sites": [["Hf", "4e", 0, 0, 0.1799], ["Ti", "4c", 0, 0.5, 0], ["As", "4e", 0, 0, 0.3696]], "relaxed_in": "r²SCAN", "starting_structure": "a calculated one from the Open Quantum Materials Database"}, "values": {"mean_charges_e": {"Hf": 1.23, "Ti": 0.74, "As": -1.97}, "mean_basin_volumes_Å3": {"Hf": 16.1, "Ti": 12.3, "As": 23.2}}, "ground_state": {"method": "r²SCAN", "program": "our DFT code", "energy_above_hull_meV_per_atom": 6, "magnetic_order": "none"}, "notes_on_the_results": {"notes": ["The remaining notes are on the crystal's structure and ground state.", "The crystal lies 6 meV per atom above another structure of this formula, one from OQMD in space group Pnma."]}, "run_times": {"this_property": ["Our DFT code, r²SCAN single point with Bader charges (6 atoms, 1,125 k-points): 22 s on 4 vCPUs (AMD EPYC)."]}}